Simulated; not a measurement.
{"formula": "ZnAl2GeN4", "space_group": "I-42m", "property": "large polarons", "method": {"name": "r²SCAN, by Fröhlich's model and Feynman's solution of it, from the band masses, the Born charges and the vibrations at Γ", "program": "dft", "known_error": "In our tests on six simple semiconductors and halides, the electrons' coupling lay within 20% of the value that follows from measurements in five (listed by Devreese, arXiv:cond-mat/0004497) and was half of it in CuCl (whose measured phonon we took from memory), and holes, edges of d or f bands and compounds of Pb, Bi or Po weren't tested."}, "notes": ["Masses are in electron masses, at the polar phonons' energy from each band edge, and α is the Fröhlich coupling. The model leaves out short-range forces, which can trap a carrier whatever its α.", "The remaining notes are on the crystal's structure and ground state.", "The gap in r²SCAN is typically 20 to 30% too narrow, by our tests."], "structure": {"cell": {"a": 4.461, "c": 8.725}, "sites": [["Zn", "2a", 0, 0, 0], ["Al", "4d", 0, 0.5, 0.25], ["Ge", "2b", 0, 0, 0.5], ["N", "8i", 0.2334, 0.2334, 0.3693]], "relaxed_in": "r²SCAN", "starting_structure": "a calculated one from the Alexandria database"}, "values": {"electron_frohlich_coupling": 0.58, "electron_polaron_binding_meV": 58, "electron_polaron_mass_m_e": 0.32, "hole_frohlich_coupling": 1.32, "hole_polaron_binding_meV": 132, "hole_polaron_mass_m_e": null, "mean_longitudinal_polar_phonon_meV": 98}, "ground_state": {"method": "r²SCAN", "program": "dft", "energy_above_hull_meV_per_atom": 9, "magnetic_order": "none"}, "notes_on_the_results": {"notes": ["ε∞ is 4.86 and ε₀ is 8.82, and 1/ε∞ − 1/ε₀, as a mean over directions, is 0.0926. The longitudinal polar modes that screen most lie between 79 and 106 meV.", "Electrons, at Γ: the conductivity mass is 0.29, and α uses ⟨√m⟩² = 0.28. Summed over the polar modes, α is 0.58, and with a mean phonon of 98 meV the length √(ħ/2mω) is 11.7 Å. The polaron is bound by 57.5 meV, and its mass is 0.32.", "Holes, at Γ: the conductivity mass is 1.4, and α uses ⟨√m⟩² = 1.5, over 2 bands. Summed over the polar modes, α is 1.32, and with a mean phonon of 98 meV the length √(ħ/2mω) is 5.1 Å. That is only a few atomic spacings, so the model's values are rough. The polaron is bound by 132 meV, and its mass is 1.9. With the band's anisotropy, the coupling adds to the polaron's mass, to first order, as α = 1.67 would in a round band. By direction and band, the masses run from about 0.25 to 14 or more, so one mass stands for them only roughly. Many carriers would lie further from the edge than the band was followed, so the conductivity mass and the polaron's mass are rough. The band is no ellipsoid, and by a rough estimate its warping could change the polaron's mass by over a fifth. So the polaron's mass counts as no value.", "Each band within 0.12 eV of an edge is calculated out to 0.4 Å⁻¹ from it, and interpolated smoothly between the calculated directions. The conductivity mass is from the carriers' mean squared speed in those bands, by Boltzmann's weights. Their kT is set to two fifths of the phonons' energy, so that a parabolic band's current would be carried at that energy.", "For the coupling and the range of masses, a band is taken as a parabola in each direction, which understates α and the polaron's mass where it flattens further out. Where it doesn't reach the phonons' energy, the parabola is fitted where it comes nearest to that, and is rough. In the coupling, a split-off band counts by its Boltzmann factor at 300 K, or is left out if it's over 0.04 eV away and flat in some direction. A polaron's mass is the conductivity mass times the factor that Feynman's whole solution gives for the ellipsoid that best fits its band."]}, "run_times": {"this_property": ["r²SCAN DFPT Γ-point phonons, permittivity and Born charges with their ground state (8 atoms, 5×5×5 k-mesh, 6×6×6 k-mesh for the field's response in a reduced basis): 2.8 min on 4 vCPUs (AMD EPYC).", "r²SCAN single point with band energies, 2 runs (8 atoms, 5×5×5 k-mesh): 5 s (bands at 49 k-points) and 13 s (bands at 169 k-points) on 4 vCPUs.", "Together these used 13 vCPU-minutes."]}}